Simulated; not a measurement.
{"film": "CoSi2", "face": "CoSi₂(111)", "precursor": "CoCp(CO)2", "co_reactants": ["SiH3CH3"], "abbreviations": {"CpH": "cyclopentadiene, C5H6", "Cp": "cyclopentadienyl, C5H5"}, "about": "A calculated cycle of thermal atomic layer deposition (ALD), in growth on one face of the film itself, so it says nothing of nucleation on another material. Its values are calculated, and use a measurement only where they say so. The precursor and the process may never have been tried, and volatility wasn't calculated. * marks an adsorbed species, (g) a gas and (s) a solid. Formulas show which atoms are joined, and no multiple bonds.", "caveat": "In rev-vdW-DF2's tests of this slab with Cl, CO and an adatom, a finer k-mesh than the energies' moved an energy of adsorption by up to 0.02 eV (1.6%), a wider cell (where the site was the same) by 0.01 eV (1.2%), and more held layers by 0.09 eV (7.5%), where the percentages are of those energies' mean size.", "series": ["Thermal ALD on CoSi₂(111) with SiH3CH3, in which the metal's precursor changes", "Thermal ALD on CoSi₂(111) from CoCp(CO)2, in which the co-reactant changes", "Thermal ALD from CoCp(CO)2 and SiH3CH3, in which the film or its face changes"], "conditions": "CoCp(CO)2 at 10 Pa for 2 s, then SiH3CH3 at 100 Pa for 10 s, each followed by 5 s in vacuum.", "method": {"slab": "The slab was cut from the crystal at rev-vdW-DF2's lattice (a = 5.349 Å), and is 10.7 Å thick, with its lowest 50% of atoms held and Si outermost. In rev-vdW-DF2 it had the lowest surface energy of 18 endings of 9 low-index faces that aren't polar, each in its smallest cell, at chemical potentials midway between those of the film's equilibria with its two neighbouring solids.", "dft": "Plane-wave PAW DFT in our DFT code. Each adsorbed fragment and each step was calculated alone on a slab about 11 to 14 Å wide. Learned potentials proposed poses and paths, and rev-vdW-DF2 gave the structures and the adsorbates' harmonic vibrations. r²SCAN+rVV10, optB88-vdW and RPBE are single points on those. optB88-vdW is close kin to rev-vdW-DF2, so their agreement shows little. RPBE has no dispersion, and can leave a molecule unbound on those structures, which acts as a false barrier to its landing, so its kinetics means little for bulky precursors.", "network": "The steps were listed by rule: the loss of each ligand, the scissions of small fragments, chosen transfers of H and of ligands, and the ways to volatile products. A step outside that list may be faster. A metal complex or silane that any of our cycles doses is taken only in the pose in which it lands, even where a step makes it on the face. Some have a form that is lower by 0.2 to about 2 eV, so such a step can be far too slow. A larger ligand breaks down only by the one or two routes that a rough search with the learned potential PET-MAD found easiest, and takes H in one order. That choice matters: for one Ru precursor, adding other cycles' carbon fragments cut the growth 7 to 600 times, and the precursor's own deposition thousands of times.", "rates": "Harmonic transition-state theory, on the adsorbates' own modes less a saddle's lowest, with those under 50 cm⁻¹ raised to that, and ideal gases with their full entropy. There's no tunnelling, and equivalent paths count once. Diffusion and a molecule's landing in its adsorbed state are assumed to have no barrier. An atom joins or leaves a solid, with no barrier, as a bare adatom. On a flat face a lone one usually lies well above the solid, so the last ligand may leave more easily at a real step or island. A metal atom can also do so with one of the face's O, as at a kink, and in a further run with one halogen. Either can give etching, which may or may not be real. Where DFT's layers of a compound film's own elements, or of Al or Zn, gather into islands, atoms also pass straight between those and the solids, which can speed etching as well as growth, though a step's values are a lone adatom's. Other atoms first have to leave theirs.", "simulation": "Our own mean-field rate equations, with 15 sites a nm² and nothing fitted to measurements, ran from the clean face for up to 100 cycles. Residues can go on building up for thousands, so even a growth that isn't marked as still changing may later fall, or stop. By-products never return, one with a metal, Si or B but no C or H leaves no faster than its vapour pressure in that functional allows (where it isn't also a reactant, and the calculated solids and 100 Pa of O2 can make it up; RPBE's is often many powers of ten above the others', and can give false etching), and the face keeps its structure. In a cycle, residues stay on top and block the face, and a solid that their chemical potentials favour is only noted. The precursor was also run by itself, on the steps that all its cycles on this face share, and once more with its metal's carbides, nitrides, oxides and phosphides free to grow and one atomic layer of the film within reach. Any carbon of its own can also become graphite, with no barrier, in a third such run, and in no other. In those three its own O, and its N except on a nitride, are crowded as its other fragments are. No other solid has a surface of its own, so the model can miss the growth of an oxide that ends a real window. The cycles ended sooner only where they repeated exactly, or were very slow to integrate. Any others are marked as still changing if their deposit varied by over 5% plus 0.005 atoms a nm² in the last 30, unless they swing. A swing's mean can depend on the time steps. The metal and each calculated compound of the film's two elements can grow, with no barrier to nucleation or to mixing, though a bare metal atom reaches a compound only through its pure solid, and one atomic layer of the earlier film can react in each cycle, or in the whole of a reactant's run by itself. Many windows rest on that depth. Si or B that nothing takes up stays adsorbed, so its dose limits itself by assumption. Bare foreign adatoms that are under 1e-20 a site name no solid, unless the face also holds islands of them, or bare carbon chains.", "crowding": "A fragment's binding weakens as in DFT's layers of it, or of one with the same two or more atoms other than H, and steeply beyond the densest, which a small cell can make too sharp for a large ligand. Any other, and NH3, is raised by the layer's spreading pressure times its van der Waals footprint, and if it's volatile by at most its binding. Any attraction in DFT's layers is left out, unless single atoms gather into islands. A gas with a calculated vapour pressure counts as volatile above 1e-4 Pa, a sharp switch that can itself start or stop the growth. Only this cycle's own layers lend their curves, so another cycle on this face may crowd the same fragment differently. A molecule that may lie on top of the layer takes almost no room, so one that evaporates slowly can pile up past a layer. A metal complex's saddle is raised as its reactants are, and any other by the mean of its two sides. There are no hydrogen bonds between unlike species, so NH3 and H2O are hindered too much. In 5678 of our rev-vdW-DF2 calculations of a fragment or a saddle in a layer of another, made after this rule was chosen, the mean rise was 0.52 eV, and 0.80 eV by this rule, whose mean error was 0.50 eV (77% of the rises' mean size). 40% of those layers were of O, CO, Cl or F, and 75% on pure metals. A full layer can jam, since a step's products need their whole size in it, which can give a false lack of growth. Growth can be very sensitive to those sizes: making one residue 7% smaller cut one cycle's a hundredfold, and giving fragments that differ only in H their own sizes, in place of one, moved some onsets by over 200 K, in several functionals alike. The model also assumes that H crowds only H, that bare metal atoms crowd only each other, that a co-reactant's own O, N, halogen, Si, B, Al or Zn species crowd only each other (but for O beside a halide or oxide precursor), and that all the rest crowd each other. In DFT's layers those groups do crowd each other. The assumption stands in for a real layer's defects and for reactions on top of it, so the groups' amounts can add up to more than a real face holds. One further run has a single group. Where a layer was calculated in two cells, and its lone fragment binds more strongly in the wider one than in the narrower, that gain is left out, as is any smaller repulsion."}, "checks_against_measurements": ["This model missed our pass mark against published processes (70% of each outcome right, and temperatures within 50 K, better than guessing their median and 75% in order). So did an earlier version, whose cases guided its changes. It ran at its own doses, on flat faces, and is fitted to no case, but wasn't built blind to any. Growth counted, self-limited or not, at any temperature that the paper tried, unless one foreign solid stayed favoured. The figures are rev-vdW-DF2's. Its new cases are too few for a pass. Of 6 processes that grew the metal, it grew it in 3, but all of those are just old cases with one more dose. In 6 that grew an oxide or a nitride, it grew no metal, but nothing else either. For 7 precursors, its temperatures of decomposition were a mean 219 K from the published ones (42% of the absolute temperature; +162 K with its sign), or 120 K (23%; +40 K) if their carbon can become graphite, against 85 K for guessing their median. Many of the published ones are only upper bounds, and one is disputed. On the old cases, which are no test of the changes, it grew the metal in 19 of the 24 that did (RPBE in 4, and rev-vdW-DF2 in 2 if every adsorbate crowds every other), and wrongly in 3 of the 11 that didn't. It was off by 78 K (16%; +58 K) in 18 lowest reported temperatures of growth, against 47 K for guessing, and by 267 K (50%; +255 K) in 8 of decomposition, or 126 K (24%; +37 K) with graphite, against 86 K. Temperatures outside 50 to 650 °C count as those ends, and without graphite 9 of the 15 precursors didn't decompose below 650 °C. Most of the processes that grew the metal burn the ligands of Ru, Rh or Ir, and none confirms the model's growth from a chloride, or of a silicide or an aluminide.", "Against the tabulated enthalpies of 26 whole reactions of 12 precursors (halides, carbonyls and RuO₄), for each molecule of precursor, the mean absolute error was 1.57 eV (47% of the mean size) in rev-vdW-DF2, 1.59 (47%) in r²SCAN+rVV10, 1.94 (57%) in optB88-vdW and 1.76 (52%) in RPBE. Every one was too far uphill in every method, so the methods' spread doesn't show this error. VASP repeated three of them in all but RPBE, and was a further 0.05 to 0.36 eV uphill (2% to 13% of the error). In rev-vdW-DF2, 93 differences between them of over 0.3 eV (5.1 on average) were 15% off, and 95% had the right sign. So rev-vdW-DF2 missed our pass mark (0.5 eV and 15%). For 3 that burn two precursors' ligands, the mean absolute error was 5.53 eV (8.9% of the mean size) in rev-vdW-DF2, 4.46 (7.1%) in r²SCAN+rVV10, 5.67 (9.1%) in optB88-vdW and 4.88 (7.8%) in RPBE. So rev-vdW-DF2 missed our pass mark (the same).", "Against 15 barriers of small molecules on Ru, Rh, Ir and NiAl, derived from measurements (three are those of functionals that match molecular beams, one of them RPBE), the mean absolute error was 0.41 eV (46% of the mean size) in rev-vdW-DF2, 0.50 (55%) in r²SCAN+rVV10, 0.35 (39%) in optB88-vdW and 0.16 (18%) in RPBE. On average rev-vdW-DF2 put the 7 from the gas 0.56 eV (77%) too low, the 5 splittings on the surface 0.29 eV (31%) too low and the 3 recombinations 0.28 eV (22%) too high. In rev-vdW-DF2, 29 differences between them of over 0.2 eV (0.87 on average) were 58% off, and 86% had the right sign. So rev-vdW-DF2 missed our pass mark (0.2 eV and 25%, with differences under 50% off and 85% right in sign). RPBE met it. Trends between faces are barely tested. No measured case had a halogen, a precursor or a large ligand, or was on Mo or a silicide.", "Against 9 binding energies of H, O and small molecules on Ru, Rh and Ir, derived from measurements, the mean absolute error was 0.33 eV (29% of the mean size) in rev-vdW-DF2, 0.49 (43%) in r²SCAN+rVV10, 0.33 (29%) in optB88-vdW and 0.29 (25%) in RPBE. In rev-vdW-DF2, all of them were too strong. RPBE's error is mostly that of NH₃ and two alkanes, which it binds too weakly or not at all. In rev-vdW-DF2, 7 differences between them of over 0.2 eV (0.61 on average) were 25% off, and 100% had the right sign. So rev-vdW-DF2 missed our pass mark (0.2 eV and 25%, with differences under 50% off and 85% right in sign). Trends between faces are barely tested. No measured case had a halogen, a precursor or a large ligand, or was on Mo or a compound."], "this_network": {"fragments": 68, "steps": {"with a saddle": 96, "with no saddle on their lowest proposed path": 2, "with an estimated top": 2, "dropped, since a fragment of theirs falls apart by itself": 1}, "layers": 16}, "how_steps_are_given": "Each functional's list is the reaction energy and the barrier (electronic, in eV), and log10 of the rate constant per second at 200, 300 and 400 °C. All are for the bare face, and count from reactants that lie apart, so crowding changes them. A rate is the constant times each reactant's coverage, and a landing's is for one site at its dose's pressure. The bonds and the prefactor are rev-vdW-DF2's, and the prefactor goes with the electronic barrier at 300 °C. The lists of fastest steps rank only scissions, chosen transfers and desorption, and not additions or most other reverse steps, which may be faster.", "cycle": {"simulation": "rev-vdW-DF2's at 450 °C", "outcome": "self-limited growth, with solid C favoured", "its last cycle's balance for each Co atom, to two figures, without traces but with side reactions, which an endless supply of gas can make huge": "CoCp(CO)2(g) + 2 SiH3CH3(g) → CoSi2(s) + 0.9 C2H4(g) + 2.6 C2H2(g) + 2 CO(g) + 4.1 H2(g)", "route": "One closed route along that cycle's net flows, for one unit of CoSi2. Others run beside it, so its net reaction needn't be the balance.", "net": {"reaction": "CoCp(CO)2(g) + 2 SiH3CH3(g) → CoSi2(s) + C2H4(g) + 5/2 C2H2(g) + 2 CO(g) + 4 H2(g)", "electronic energy, and free energy at 200, 300 and 400 °C with each gas at 1 bar, in eV": {"rev-vdW-DF2": [7.08, 2.34, 1.49, 0.63], "r²SCAN+rVV10": [7.67, 2.93, 2.07, 1.21], "optB88-vdW": [7.14, 2.4, 1.54, 0.68], "RPBE": [6.85, 2.11, 1.25, 0.39]}, "agreement": "The functionals agree on the sign at 300 °C, where they differ by up to 0.82 eV, or 52% of its mean size.", "by_other_methods": {"about": "Enthalpy at 298 K, partly from measurement. The gases and the solid's free atoms are in each method, in Gaussians, with rev-vdW-DF2's vibrations. The atoms condense by their elements' measured enthalpies of sublimation (CRC Handbook, 2000), and a compound forms from its elements in rev-vdW-DF2. It has no spin–orbit coupling, whose lowering of a heavy atom would put deposition further downhill. No rate or simulation uses it. Against the tabulated enthalpies of 12 reductions of gaseous halides and oxides by H₂, the mean absolute error was 0.46 eV (20% of the mean size) in ωB97M-V, 0.55 (23%) in ωB97M(2) and 0.35 (15%) in CCSD(T). So ωB97M-V missed our pass mark (0.5 eV and 15%). On the 26 reactions by which the slabs' methods were checked, the mean absolute error was 0.72 eV (21% of the mean size) in ωB97M-V, 0.85 (25%) in ωB97M(2) and 0.32 (9.4%) in CCSD(T). On the 3 that burn ligands, the mean absolute error was 1.68 eV (2.7% of the mean size) in ωB97M-V, 1.68 (2.7%) in ωB97M(2) and 0.32 (2.1%) in CCSD(T) (on the 1 that gave a value). No scored case had Rh or Ir. The double hybrid ωB97M(2) can break down on Ni and Co complexes: it gives 4.0 eV for Ni(CO)4 → Ni + 4 CO, over twice CCSD(T)'s 1.9. No scored case had Co.", "enthalpy_at_25_°C_eV": {"ωB97M-V": 4.75, "ωB97M(2)": 7.66}}}, "doses": [{"dose": "CoCp(CO)2", "sum": "CoCp(CO)2(g) + C2* + Si* → CoSi(s) + cyclo[CCCHCHCH]* + C2H2(g) + 2 CO(g)", "steps": [{"step": "CoCp(CO)2(g) → CoCp(CO)2*", "rev-vdW-DF2": [-1.32, 0.0, 3.8, 3.7, 3.7], "r²SCAN+rVV10": [-1.62, 0.0, 3.8, 3.7, 3.7], "optB88-vdW": [-1.33, 0.0, 3.8, 3.7, 3.7], "RPBE": [0.05, 0.05, -2.9, -2.6, -2.3]}, {"step": "CoCp(CO)2* → Co(CO)2* + (Cp)*", "note": "Its top is the highest of several saddles.", "rev-vdW-DF2": [-0.91, 0.69, 6.7, 7.9, 8.7], "r²SCAN+rVV10": [-1.05, 0.84, 5.1, 6.5, 7.5], "optB88-vdW": [-0.71, 0.72, 6.3, 7.5, 8.4], "RPBE": [-0.79, 0.81, 5.4, 6.8, 7.7], "bonds_at_the_saddle": "Co–C 2.05 Å", "log10_prefactor": 13.9}, {"step": "(Cp)* → cyclo[CCHCHCHCH]* + H*", "rev-vdW-DF2": [-0.11, 0.85, 5.9, 7.3, 8.3], "r²SCAN+rVV10": [-0.14, 0.95, 4.9, 6.4, 7.6], "optB88-vdW": [-0.13, 0.81, 6.3, 7.7, 8.6], "RPBE": [-0.15, 0.66, 7.9, 9.0, 9.7], "bonds_at_the_saddle": "C–H 1.58 Å", "log10_prefactor": 14.8}, {"step": "cyclo[CCHCHCHCH]* → cyclo[CCCHCHCH]* + H*", "rev-vdW-DF2": [0.09, 1.04, 3.2, 4.9, 6.1], "r²SCAN+rVV10": [0.01, 1.05, 3.1, 4.8, 6.0], "optB88-vdW": [0.13, 1.12, 2.4, 4.2, 5.5], "RPBE": [0.18, 1.0, 3.7, 5.3, 6.4], "bonds_at_the_saddle": "C–H 1.66 Å", "log10_prefactor": 14.1}, {"step": "Co(CO)2* → Co(CO)* + CO*", "rev-vdW-DF2": [-0.4, 0.05, 12.1, 12.2, 12.3], "r²SCAN+rVV10": [-0.49, 0.02, 12.4, 12.5, 12.5], "optB88-vdW": [-0.44, 0.04, 12.3, 12.4, 12.4], "RPBE": [-0.55, 0.03, 12.4, 12.5, 12.5], "bonds_at_the_saddle": "Co–C 2.34 Å", "log10_prefactor": 12.7}, {"step": "Co(CO)* → Co* + CO*", "rev-vdW-DF2": [0.49, 1.57, -4.2, -1.3, 0.8], "r²SCAN+rVV10": [0.19, 1.36, -1.9, 0.6, 2.4], "optB88-vdW": [0.54, 1.58, -4.2, -1.3, 0.7], "RPBE": [0.53, 1.61, -4.5, -1.6, 0.5], "bonds_at_the_saddle": "Co–C 4.01 Å", "log10_prefactor": 12.5}, {"step": "C2* + H* → CHC*", "rev-vdW-DF2": [-0.5, 0.94, 3.5, 5.1, 6.3], "r²SCAN+rVV10": [-0.44, 1.02, 2.5, 4.4, 5.7], "optB88-vdW": [-0.48, 1.0, 2.8, 4.6, 5.9], "RPBE": [-0.51, 0.93, 3.5, 5.2, 6.4], "bonds_at_the_saddle": "C–H 1.36 Å", "log10_prefactor": 13.4}, {"step": "CHC* + H* → C2H2*", "rev-vdW-DF2": [-0.89, 0.84, 4.1, 5.7, 6.7], "r²SCAN+rVV10": [-0.87, 0.99, 2.5, 4.3, 5.6], "optB88-vdW": [-0.92, 0.82, 4.3, 5.8, 6.9], "RPBE": [-0.88, 0.91, 3.4, 5.0, 6.2], "bonds_at_the_saddle": "C–H 1.81 Å", "log10_prefactor": 13.0}, {"step": "C2H2* → C2H2(g)", "rev-vdW-DF2": [2.49, 2.49, -8.4, -3.9, -0.8], "r²SCAN+rVV10": [2.83, 2.83, -12.0, -6.9, -3.3], "optB88-vdW": [2.39, 2.39, -7.4, -3.1, 0.0], "RPBE": [1.85, 1.85, -1.5, 1.7, 4.0], "log10_prefactor": 18.0}, {"step": "CO* → CO(g)", "times": "2", "rev-vdW-DF2": [1.53, 1.53, 0.5, 3.1, 5.0], "r²SCAN+rVV10": [1.75, 1.75, -1.9, 1.2, 3.3], "optB88-vdW": [1.45, 1.45, 1.3, 3.9, 5.6], "RPBE": [1.16, 1.16, 4.4, 6.4, 7.7], "log10_prefactor": 16.6}, {"step": "Co* → Co(s)", "reaction_energy_eV": {"rev-vdW-DF2": 0.24, "r²SCAN+rVV10": 0.29, "optB88-vdW": 0.21, "RPBE": 0.38}}, {"step": "1/2 Co(s) + Si* → 1/2 CoSi2(s)", "times": "2", "reaction_energy_eV": {"rev-vdW-DF2": -0.63, "r²SCAN+rVV10": -0.51, "optB88-vdW": -0.66, "RPBE": -0.47}}, {"step": "CoSi2(s) → CoSi(s) + Si*", "reaction_energy_eV": {"rev-vdW-DF2": 0.13, "r²SCAN+rVV10": 0.12, "optB88-vdW": 0.24, "RPBE": -0.01}}]}, {"dose": "SiH3CH3", "sum": "CoSi(s) + cyclo[CCCHCHCH]* + 2 SiH3CH3(g) → CoSi2(s) + C2H4(g) + 3/2 C2H2(g) + 4 H2(g) + C2* + Si*", "steps": [{"step": "cyclo[CCCHCHCH]* → CHCHCHCC*", "rev-vdW-DF2": [0.66, 1.59, -3.0, -0.1, 1.9], "r²SCAN+rVV10": [0.57, 1.63, -3.4, -0.5, 1.6], "optB88-vdW": [0.65, 1.52, -2.2, 0.5, 2.4], "RPBE": [0.66, 1.55, -2.6, 0.2, 2.2], "bonds_at_the_saddle": "C–C 2.51 Å", "log10_prefactor": 13.9}, {"step": "CHCHCHCC* → CHCHCH* + C2*", "rev-vdW-DF2": [0.57, 1.18, 0.9, 3.1, 4.6], "r²SCAN+rVV10": [0.48, 1.24, 0.3, 2.6, 4.1], "optB88-vdW": [0.54, 1.16, 1.2, 3.3, 4.7], "RPBE": [0.58, 1.24, 0.3, 2.5, 4.1], "bonds_at_the_saddle": "C–C 2.07 Å", "log10_prefactor": 13.5}, {"step": "SiH3CH3(g) → SiH3CH3*", "times": "2", "rev-vdW-DF2": [-0.28, 0.0, 5.1, 5.0, 5.0], "r²SCAN+rVV10": [-0.28, 0.0, 5.1, 5.0, 5.0], "optB88-vdW": [-0.35, 0.0, 5.1, 5.0, 5.0], "RPBE": [0.14, 0.14, 1.4, 1.9, 2.3]}, {"step": "CHCHCH* → C2H2* + CH*", "rev-vdW-DF2": [0.71, 1.32, -0.7, 1.6, 3.3], "r²SCAN+rVV10": [0.56, 1.36, -1.2, 1.2, 3.0], "optB88-vdW": [0.77, 1.34, -1.0, 1.4, 3.1], "RPBE": [0.85, 1.35, -1.1, 1.3, 3.0], "bonds_at_the_saddle": "C–C 2.37 Å", "log10_prefactor": 13.2}, {"step": "SiH3CH3* → SiH2CH3* + H*", "times": "2", "rev-vdW-DF2": [-0.95, 0.4, 8.0, 8.7, 9.1], "r²SCAN+rVV10": [-1.23, 0.24, 9.8, 10.1, 10.3], "optB88-vdW": [-0.78, 0.5, 6.9, 7.8, 8.3], "RPBE": [-0.72, 0.54, 6.5, 7.4, 8.1], "bonds_at_the_saddle": "Si–H 1.69 Å", "log10_prefactor": 12.2}, {"step": "SiH2CH3* → SiHCH3* + H*", "times": "2", "rev-vdW-DF2": [-0.38, 0.13, 11.3, 11.4, 11.6], "r²SCAN+rVV10": [-0.6, 0.0, 12.7, 12.7, 12.6], "optB88-vdW": [-0.29, 0.19, 10.7, 10.9, 11.1], "RPBE": [-0.39, 0.14, 11.2, 11.4, 11.5], "bonds_at_the_saddle": "Si–H 2.15 Å", "log10_prefactor": 12.6}, {"step": "SiHCH3* → SiCH3* + H*", "times": "2", "rev-vdW-DF2": [-0.23, 0.82, 4.4, 5.9, 6.9], "r²SCAN+rVV10": [-0.48, 0.82, 4.4, 5.8, 6.9], "optB88-vdW": [-0.06, 0.84, 4.2, 5.7, 6.7], "RPBE": [-0.39, 0.81, 4.5, 5.9, 6.9], "bonds_at_the_saddle": "Si–H 2.43 Å", "log10_prefactor": 13.1}, {"step": "SiCH3* → CH3* + Si*", "times": "2", "rev-vdW-DF2": [0.38, 1.54, -3.4, -0.6, 1.4], "r²SCAN+rVV10": [0.53, 1.85, -6.8, -3.4, -1.0], "optB88-vdW": [0.33, 1.44, -2.4, 0.2, 2.1], "RPBE": [0.55, 1.77, -5.9, -2.7, -0.4], "bonds_at_the_saddle": "C–Si 2.21 Å", "log10_prefactor": 12.9}, {"step": "CoSi(s) + Si* → CoSi2(s)", "reaction_energy_eV": {"rev-vdW-DF2": -0.13, "r²SCAN+rVV10": -0.12, "optB88-vdW": -0.24, "RPBE": 0.01}}, {"step": "CH3* → CH2* + H*", "times": "2", "rev-vdW-DF2": [0.32, 0.73, 6.0, 7.1, 7.9], "r²SCAN+rVV10": [0.25, 0.67, 6.6, 7.6, 8.4], "optB88-vdW": [0.4, 0.83, 4.9, 6.2, 7.2], "RPBE": [0.43, 0.85, 4.7, 6.1, 7.0], "bonds_at_the_saddle": "C–H 1.74 Å", "log10_prefactor": 13.5}, {"step": "2 CH2* → C2H4*", "rev-vdW-DF2": [0.01, 0.72, 4.9, 6.3, 7.2], "r²SCAN+rVV10": [0.01, 0.73, 4.8, 6.1, 7.1], "optB88-vdW": [0.08, 0.73, 4.7, 6.1, 7.1], "RPBE": [-0.03, 0.72, 4.8, 6.2, 7.2], "bonds_at_the_saddle": "C–C 2.18 Å", "log10_prefactor": 12.5}, {"step": "C2H4* → C2H4(g)", "rev-vdW-DF2": [0.76, 0.76, 9.4, 10.7, 11.6], "r²SCAN+rVV10": [1.09, 1.09, 5.9, 7.8, 9.1], "optB88-vdW": [0.63, 0.63, 10.8, 11.9, 12.6], "RPBE": [0.1, 0.1, 13.0, 13.1, 13.1], "log10_prefactor": 17.4}, {"step": "2 CH* → C2H2*", "times": "1/2", "rev-vdW-DF2": [-1.77, 0.31, 10.4, 11.0, 11.3], "r²SCAN+rVV10": [-1.72, 0.69, 6.4, 7.6, 8.5], "optB88-vdW": [-1.86, 0.16, 12.0, 12.3, 12.4], "RPBE": [-1.93, 0.04, 13.0, 13.1, 13.1], "bonds_at_the_saddle": "C–C 2.70 Å", "log10_prefactor": 13.7}, {"step": "C2H2* → C2H2(g)", "times": "3/2", "values": "as above"}, {"step": "2 H* → H2*", "times": "4", "rev-vdW-DF2": [0.66, 1.22, 1.5, 3.9, 5.5], "r²SCAN+rVV10": [0.96, 1.37, -0.1, 2.6, 4.4], "optB88-vdW": [0.55, 1.17, 2.0, 4.3, 5.9], "RPBE": [0.55, 1.21, 1.6, 3.9, 5.6], "bonds_at_the_saddle": "H–H 0.77 Å", "log10_prefactor": 14.6}, {"step": "H2* → H2(g)", "times": "4", "rev-vdW-DF2": [0.05, 0.05, 11.2, 11.2, 11.1], "r²SCAN+rVV10": [0.04, 0.04, 11.3, 11.3, 11.2], "optB88-vdW": [0.06, 0.06, 11.1, 11.1, 11.0], "RPBE": [-0.01, 0.0, 11.9, 11.7, 11.6], "log10_prefactor": 11.6}]}]}, "competing_reactions": {"fastest_steps_of_each_reactant_and_ligand": {"CoCp(CO)2*": [{"step": "CoCp(CO)2* → Co(CO)2* + (Cp)*", "values": "as above"}, {"step": "CoCp(CO)2* → CoCp(CO)2(g)", "rev-vdW-DF2": [1.32, 1.32, 5.0, 7.3, 8.9], "r²SCAN+rVV10": [1.62, 1.62, 1.8, 4.7, 6.6], "optB88-vdW": [1.33, 1.33, 5.0, 7.3, 8.9], "RPBE": [-0.05, 0.0, 13.0, 13.1, 13.1], "log10_prefactor": 18.9}, {"step": "CoCp(CO)2* → Co(cyclo[CCHCHCHCH])(CO)2* + H*", "rev-vdW-DF2": [-0.03, 0.79, 5.6, 6.8, 7.7], "r²SCAN+rVV10": [-0.16, 0.64, 7.2, 8.1, 8.8], "optB88-vdW": [0.01, 0.96, 3.8, 5.3, 6.4], "RPBE": [0.11, 1.02, 3.1, 4.8, 5.9], "bonds_at_the_saddle": "C–H 1.38 Å", "log10_prefactor": 13.8}], "SiH3CH3*": [{"step": "SiH3CH3* → SiH3CH3(g)", "rev-vdW-DF2": [0.28, 0.28, 12.2, 12.6, 12.7], "r²SCAN+rVV10": [0.28, 0.28, 12.2, 12.6, 12.8], "optB88-vdW": [0.35, 0.35, 11.5, 11.9, 12.2], "RPBE": [-0.14, 0.0, 13.0, 13.1, 13.1], "log10_prefactor": 15.0}, {"step": "SiH3CH3* → SiH2CH3* + H*", "values": "as above"}, {"step": "SiH3CH3* → SiH3* + CH3*", "rev-vdW-DF2": [-0.74, 1.71, -6.2, -3.1, -0.9], "r²SCAN+rVV10": [-0.99, 1.65, -5.6, -2.6, -0.5], "optB88-vdW": [-0.61, 1.8, -7.2, -3.9, -1.6], "RPBE": [-0.44, 1.96, -8.9, -5.4, -2.8], "bonds_at_the_saddle": "C–Si 2.39 Å", "log10_prefactor": 11.9}], "(Cp)*": [{"step": "(Cp)* → cyclo[CCHCHCHCH]* + H*", "values": "as above"}, {"step": "(Cp)* → CHCHCHCHCH*", "rev-vdW-DF2": [-0.07, 0.92, 3.6, 5.2, 6.3], "r²SCAN+rVV10": [-0.16, 0.93, 3.4, 5.1, 6.2], "optB88-vdW": [-0.09, 0.93, 3.5, 5.1, 6.2], "RPBE": [0.03, 1.0, 2.7, 4.5, 5.7], "bonds_at_the_saddle": "C–C 2.15 Å", "log10_prefactor": 13.2}], "CO*": [{"step": "CO* → CO(g)", "values": "as above"}, {"step": "CO* → C* + O*", "rev-vdW-DF2": [1.48, 2.15, -10.5, -6.6, -3.9], "r²SCAN+rVV10": [1.55, 2.27, -11.8, -7.7, -4.8], "optB88-vdW": [1.4, 2.08, -9.8, -6.0, -3.3], "RPBE": [1.83, 2.54, -14.7, -10.0, -6.8], "bonds_at_the_saddle": "C–O 1.89 Å", "log10_prefactor": 12.3}]}, "the_precursor_alone": {"about": "One dose and purge of the precursor on the clean face at 400 °C, in rev-vdW-DF2's simulation.", "gases_given_off_less_taken_up_per_nm2": {"CO(g)": 7.3, "CoCp(CO)2(g)": -3.6, "H2(g)": 3.6, "C2H2(g)": 0.11, "CpH(g)": 0.012}, "left_on_each_nm2": {"cyclo[CCCHCHCH]*": 3.6, "Si*": 1.3}, "one_of_its_routes": "CoSi2(s) + CoCp(CO)2(g) → 2 CoSi(s) + cyclo[CCCHCHCH]* + 2 CO(g) + H2(g)", "steps": [{"step": "CoCp(CO)2(g) → CoCp(CO)2*", "values": "as above"}, {"step": "CoCp(CO)2* → Co(CO)2* + (Cp)*", "values": "as above"}, {"step": "(Cp)* → cyclo[CCHCHCHCH]* + H*", "values": "as above"}, {"step": "cyclo[CCHCHCHCH]* → cyclo[CCCHCHCH]* + H*", "values": "as above"}, {"step": "Co(CO)2* → Co(CO)* + CO*", "values": "as above"}, {"step": "Co(CO)* → Co* + CO*", "values": "as above"}, {"step": "CO* → CO(g)", "times": "2", "values": "as above"}, {"step": "2 H* → H2*", "values": "as above"}, {"step": "H2* → H2(g)", "values": "as above"}, {"step": "Co* → Co(s)", "values": "as above"}, {"step": "CoSi2(s) → CoSi(s) + Si*", "times": "2", "values": "as above"}, {"step": "1/2 Co(s) + Si* → 1/2 CoSi2(s)", "times": "2", "values": "as above"}]}, "by_thermodynamics": {"about": "Each reactant's most favourable overall reaction by itself or with the film, whatever its rate, among the calculated solids and this network's gases, by rev-vdW-DF2's free energy at 300 °C.", "CoCp(CO)2": {"reaction": "9 CoSi2(s) + CoCp(CO)2(g) → 10 CoSi(s) + SiO2(s) + 7 SiC(s) + 5/2 H2(g)", "electronic energy, and free energy at 200, 300 and 400 °C with each gas at 1 bar, in eV": {"rev-vdW-DF2": [-9.93, -10.2, -10.16, -10.11], "r²SCAN+rVV10": [-10.56, -10.84, -10.8, -10.74], "optB88-vdW": [-10.26, -10.53, -10.5, -10.44], "RPBE": [-6.83, -7.1, -7.07, -7.01]}, "agreement": "The functionals agree on the sign at 300 °C, where they differ by up to 3.73 eV, or 39% of its mean size."}, "SiH3CH3": {"reaction": "SiH3CH3(g) → SiC(s) + 3 H2(g)", "electronic energy, and free energy at 200, 300 and 400 °C with each gas at 1 bar, in eV": {"rev-vdW-DF2": [-0.01, -1.2, -1.38, -1.57], "r²SCAN+rVV10": [0.08, -1.11, -1.29, -1.48], "optB88-vdW": [0.03, -1.17, -1.35, -1.53], "RPBE": [0.6, -0.59, -0.77, -0.96]}, "agreement": "The functionals agree on the sign at 300 °C, where they differ by up to 0.61 eV, or 51% of its mean size."}}, "decomposition_in_the_gas": {"method": "Single points in Gaussian bases in our DFT code, on PBE0-D3(BJ) structures, for the single steps that a search with the learned potential OrbMol-v2 found likeliest. Saddles have transition-state theory's rates, and bonds that break without one a ceiling, from rejoining at every collision. The rates are for 10 Pa of the vapour in 100 Pa of N2, and are forward ones alone, so less is lost where the products rejoin. Surfaces, chains and routes of several steps aren't counted, and can be far faster. Against 5 measured rates of silanes' and aluminium alkyls' eliminations at high pressure, the rates were off by a mean factor of 18.1 in ωB97M-V, 19.8 in PBE0-D3(BJ) and 86.0 in r²SCAN-D4. As free-energy barriers, in ωB97M-V, 8 differences between them of over 0.2 eV (0.68 on average) were 29% off, and 100% had the right sign. So ωB97M-V missed our pass mark (tenfold, with differences under 50% off and 85% right in sign). No transition metal's rate was checked, nor the slowing at low pressure. These rates aren't in the simulation.", "CoCp(CO)2": {"fastest_at_400_°C": "CoCp(CO)2 → CoCp(CO) + CO", "doubts": ["Some of these results are doubtful; see the notes after them."], "log10 of a ceiling on the calculated channels' forward rate per second at 200, 300 and 400 °C": {"ωB97M-V": [4.1, 5.4, 6.0], "PBE0-D3(BJ)": [2.8, 4.5, 5.5], "r²SCAN-D4": [-2.6, 1.0, 3.4], "ωB97M(2)": [-14.5, -8.8, -4.8], "CCSD(T)": [-1.1, 2.2, 4.2]}, "notes_on_the_results": {"doubts": ["The fastest channel, CoCp(CO)2 → CoCp(CO) + CO, needs a change of spin, so its real rate may be lower by many powers of ten.", "ωB97M-V's energy of CoCp(CO)2 → CoCp(CO) + CO is 66 kJ/mol below CCSD(T)'s 187 (both electronic), so the main value is unsure.", "The energy of CoCp(CO)2 → CoCp(CO) + CO by ωB97M(2) lies 108 kJ/mol outside the other functionals' 121 to 201 (all electronic). Either side may be wrong."]}}, "SiH3CH3": {"fastest_at_400_°C": "SiH3CH3 → SiHCH3 + H2", "doubts": ["This molecule is one of the check's. At 915 °C and high pressure, ωB97M-V's rate for single molecules is 1.8 times too slow."], "log10 of the calculated channels' forward rate per second at 200, 300 and 400 °C": {"ωB97M-V": [-14.1, -9.2, -5.7], "PBE0-D3(BJ)": [-12.9, -8.2, -4.9], "r²SCAN-D4": [-12.6, -7.9, -4.7], "ωB97M(2)": [-15.1, -10.0, -6.4], "CCSD(T)": [-14.6, -9.5, -6.0]}}}}, "simulated_growth": {"about": "Simulated every 25 °C. Growth is the metal's atoms a nm² in the last cycle, and counts from 0.15. It's unlimited, as in chemical vapour deposition, if it's over 30 or if a dose of the precursor by itself still deposits over a quarter as much after 200 to 1,900 s of it, on the shared steps, which lack any traps or routes that this cycle's add. That deposit may then still be changing, by tenfold or more. What one reactant deposits otherwise is named at about that share, and etching is a net loss of the metal. Such rates assume an endless supply of gas. Self-limited growth needn't be saturated, since the cycle may clear the residues that stop a reactant by itself. A window is where growth is self-limited, the metal's share of the deposit is within 9 at.% of the film's, the precursor doesn't go on depositing with its residues, and no foreign solid is named. One is named only if it's favoured at the end of every dose (in unlimited growth, of the precursor's), among the elements and the incomplete set of compounds, nearly all binary, that were calculated. The face also has to hold over one atom a nm² of each of its foreign elements, even if only in whole ligands, so a solid may be favoured within a window too. Of several, the one that gains most for each of its atoms is named, though another may be more stable. Here the precursor by itself gets up to 2,900 s, which end in up to 600 doses of 2 s. All four functionals put every checked deposition from a halide, a carbonyl or RuO4 too far uphill, by about half of its enthalpy's mean size, so a lack of growth, or etching, may be false even where they agree.", "doubt": "Any metal from the precursor by itself grows at this compound face's rates, though it would soon cover the face, so such growth may be false. The precursor's carbon has no sink in the model's main runs, so any that stays shuts the face, and limits the growth by assumption. A lack of deposition by the precursor alone, or a window's upper end, is therefore no sign that it's stable. In the other limit, if its carbon can also become graphite with no barrier, which may be too easy, the precursor alone first goes on depositing at 375 °C in rev-vdW-DF2. Only bare C atoms and chains become graphite, so any other fragments can jam the face, and delay that by over 100 K.", "rev-vdW-DF2": {"outcomes": {"50 °C": "no growth of CoSi2", "75 °C": "no growth of CoSi2, with solid SiO2 favoured", "100 to 425 °C": "no growth of CoSi2, with solid C favoured", "450 to 525 °C": "self-limited growth, with solid C favoured", "550 to 575 °C": "self-limited growth, with solid C favoured; the precursor by itself deposits more if its residues can form Co3C (which is unstable to its elements at 300 °C, and so stands for an impure film)", "600 °C": "self-limited growth; the precursor by itself deposits more if its residues can form Co3C (which is unstable to its elements at 300 °C, and so stands for an impure film)", "625 to 650 °C": "self-limited growth; a dose converts or removes nearly all of the main solid within reach, so the amounts may depend on that assumed depth; the precursor by itself deposits more if its residues can form Co3C (which is unstable to its elements at 300 °C, and so stands for an impure film)"}, "°C": [100, 150, 200, 250, 300, 350, 400], "Co in a cycle": [0, 0.0086, 0, 0, 0, 0, 0.042], "Si in a cycle": [0, 0.0077, 0.031, 0, 0, 0, 0.083], "Co from the precursor alone, with no sink for its carbon": [0, 0, 0, 0, 0, 0, 0], "Co from the precursor alone, if its residues can form solids, and its carbon graphite, with no barrier": [0, 0, 0, 0, 0, 0.094, 1.3], "still_changing_in_the_last_cycle": "175 °C", "C left in broken ligands by its first dose": [17, 15, 12, 11, 13, 15, 18], "at_400_°C_where_the_cycles_give_no_growth": {"left_on_each_nm2": {"Si*": 16, "cyclo[CCCHCHCH]*": 3.5}, "most_limiting_step": "C2H2* → C2H2(g), in the dose and purge of SiH3CH3. Its barrier on the bare face is 2.49 eV. Made ten times faster both ways, it raises the growth a few cycles later from 0.042 to 0.13, the most of 26 tried that pile up no residue. Over the last 20 of 200 more cycles the mean growth is 0.13 with that haste, and 0.042 without."}}, "r²SCAN+rVV10": {"outcomes": {"50 to 100 °C": "no growth of CoSi2", "125 to 425 °C": "no growth of CoSi2, with solid C favoured", "450 to 525 °C": "self-limited growth, with solid C favoured", "550 to 650 °C": "self-limited growth, with solid C favoured; the precursor by itself deposits more if its residues can form Co3C (which is unstable to its elements at 300 °C, and so stands for an impure film)"}, "°C": [100, 150, 200, 250, 300, 350, 400], "Co in a cycle": [0, 0, 0, 0, 0, 0, 0.03], "Si in a cycle": [0, 0, 0, 0, 0.013, 0.0054, 0.059], "Co from the precursor alone, with no sink for its carbon": [0, 0, 0, 0, 0, 0, 0], "Co from the precursor alone, if its residues can form solids, and its carbon graphite, with no barrier": [0, 0, 0, 0, 0.0055, 0.22, 2.5], "still_changing_in_the_last_cycle": "175 and 325 to 350 °C", "C left in broken ligands by its first dose": [11, 12, 16, 19, 24, 22, 19], "at_400_°C_where_the_cycles_give_no_growth": {"left_on_each_nm2": {"Si*": 16, "cyclo[CCCHCHCH]*": 3.6}, "most_limiting_step": "C2H2* → C2H2(g), in the dose and purge of SiH3CH3. Its barrier on the bare face is 2.83 eV. Made ten times faster both ways, it raises the growth a few cycles later from 0.03 to 0.11, the most of 24 tried that pile up no residue. Over the last 20 of 200 more cycles the mean growth is 0.11 with that haste, and 0.03 without."}}, "optB88-vdW": {"outcomes": {"50 to 75 °C": "no growth of CoSi2", "100 to 425 °C": "no growth of CoSi2, with solid C favoured", "450 to 550 °C": "self-limited growth, with solid C favoured", "575 °C": "self-limited growth", "600 to 650 °C": "self-limited growth; the precursor by itself deposits more if its residues can form Co3C (which is unstable to its elements at 300 °C, and so stands for an impure film)"}, "°C": [100, 150, 200, 250, 300, 350, 400], "Co in a cycle": [0, 0.012, 0, 0, 0, 0, 0.042], "Si in a cycle": [0, 0.017, 0, 0, 0, 0, 0.084], "Co from the precursor alone, with no sink for its carbon": [0, 0, 0, 0, 0, 0, 0], "Co from the precursor alone, if its residues can form solids, and its carbon graphite, with no barrier": [0, 0, 0, 0, 0.0053, 0.24, 2.6], "still_changing_in_the_last_cycle": "125 to 175 and 250 °C", "earlier_cycles_that_did_grow_where_the_last_doesn't,_if_ten_or_more": {"200 °C": 17, "225 °C": 12}, "C left in broken ligands by its first dose": [19, 14, 12, 11, 11, 15, 18], "at_400_°C_where_the_cycles_give_no_growth": {"left_on_each_nm2": {"Si*": 16, "cyclo[CCCHCHCH]*": 3.5}, "most_limiting_step": "C2H2* → C2H2(g), in the dose and purge of SiH3CH3. Its barrier on the bare face is 2.39 eV. Made ten times faster both ways, it raises the growth a few cycles later from 0.042 to 0.13, the most of 22 tried that pile up no residue. Over the last 20 of 200 more cycles the mean growth is 0.13 with that haste, and 0.042 without."}}, "RPBE": {"outcomes": {"50 to 650 °C": "no growth of CoSi2"}, "°C": [100, 150, 200, 250, 300, 350, 400], "Co in a cycle": [0, 0, 0, 0, 0, 0, 0], "Si in a cycle": [0, 0, 0, 0, 0, 0, 0], "Co from the precursor alone, with no sink for its carbon": [0, 0, 0, 0, 0, 0, 0], "Co from the precursor alone, if its residues can form solids, and its carbon graphite, with no barrier": [0, 0, 0, 0, 0, 0, 0], "still_changing_in_the_last_cycle": "450 to 500 °C", "C left in broken ligands by its first dose": [0, 0, 0, 0, 0, 0, 0], "at_400_°C_where_the_cycles_give_no_growth": {"left_on_each_nm2": {"Si*": 12}, "most_limiting_step": "None was confirmed. Making SiH3CH3* → SiH2CH3* + H* ten times faster both ways raises the growth a few cycles later from 1.1e-05 to 5.2e-05, the most of 22 tried that pile up no residue, but that gain fades. Over the last 20 of 200 more cycles the mean growth is 5.4e-07 with that haste, and 2.9e-06 without. No other step was followed so long."}}, "rev-vdW-DF2, if every adsorbate crowds every other": {"50 to 75 °C": "no growth of CoSi2", "100 to 325 °C": "no growth of CoSi2, with solid C favoured", "350 to 425 °C": "no growth of CoSi2", "450 to 650 °C": "no growth of CoSi2; the precursor by itself deposits more if its residues can form Co3C (which is unstable to its elements at 300 °C, and so stands for an impure film)"}}, "one_simulated_cycle": {"about": "Cycle 7 of rev-vdW-DF2's simulation at 450 °C, on each nm². Only the largest amounts are given.", "doses": [{"dose": "CoCp(CO)2", "gases_given_off_less_taken_up": {"CO(g)": 0.7, "CoCp(CO)2(g)": -0.35, "C2H2(g)": 0.31, "H2(g)": 0.049}, "left_after_its_purge": {"Si*": 16, "cyclo[CCCHCHCH]*": 3.6}, "change_in_solids": {"CoSi(s)": 0.46, "CoSi2(s)": -0.11}}, {"dose": "SiH3CH3", "gases_given_off_less_taken_up": {"H2(g)": 1.4, "SiH3CH3(g)": -0.7, "C2H2(g)": 0.6, "C2H4(g)": 0.31}, "left_after_its_purge": {"Si*": 16, "cyclo[CCCHCHCH]*": 3.2, "C2*": 0.3}, "change_in_solids": {"CoSi2(s)": 0.46, "CoSi(s)": -0.46}}]}, "simulated_window_up_to_400_°C": {"rev-vdW-DF2": "none", "r²SCAN+rVV10": "none", "optB88-vdW": "none", "RPBE": "none", "agreement": "No functional has one.", "rev-vdW-DF2, if every adsorbate crowds every other": "none"}}